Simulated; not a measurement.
{"material": "amorphous SiO₂/largely crystalline HfO₂ with an oxide layer of 50% Be and 50% C, at 3.6×10¹⁴ cations/cm²", "family": "thinner and thicker dipole layers between amorphous silica and largely crystalline hafnia", "design": {"dopant": "Be", "codopant": "C", "share": 50, "cations": 4}, "added_cations_1e14_per_cm2": {"Be": 1.81, "C": 1.81}, "method": "Learned potentials made this structure. NEP89 quenched the two films, and PET-MAD relaxed them, and then, with every mass set to 25 u, melted the middle of the stack at 5000 K, held it at 3200 K for 4.5 ps, cooled it to 1400 K in 9 ps and then to 100 K, and relaxed it. r²SCAN at 500 eV (PAW, Γ point, dipole correction) then relaxed it for up to 12 steps, towards 0.12 eV/Å. Atoms tagged 0 stayed where the potentials put them, and those tagged 2 moved as one body. The undoped stacks' and crystalline oxides' values were calculated beforehand in the DFT code, with the same PAW files. A threshold shift is the vacuum step of a blank, which is the same stack with a layer of HfO₂, less this stack's. In trials with C alone, at eight cations a cell, no chain of bonds joined the silica to the hafnia in 12 of 16 cells. The shift of such a cell is that of two separate faces with the oxide between them, and not of a bonded gate stack. About half of the carbon was free CO₂. The blank's layer has as many cations as this one. What HSE06 adds to the blank is taken from a blank with eight. No cell was tested for whether bonds still join the silica to the hafnia.", "check_against_measurements": "At this dose the method failed its check. With La, Al and Y, mean shifts from the blank were 0.165 V off, where predicting no shift gives 0.166, though the three came out in the measured order. From the stack with no layer, which wasn't the check's zero, they were 0.05 V off. The measured values were interpolated or scaled from other doses, and the other elements and quantities are unchecked at this one. No measured shift was compared for Be. No measured shift was compared for C.", "limits": "There is no silicon channel, gate metal or fixed charge, and the layer was put at the interface by hand. The potentials have no explicit long-range electrostatics. PET-MAD's energies favour large dipoles more than r²SCAN's do, so it probably exaggerates differences between layers. The slab's free faces can set its gap. The melt's height is fixed by an assumed volume for each oxide, which the added thickness mostly repeats.", "note": "This is one small glass. Its step scatters from glass to glass by 0.6 to 1.2 V, depending on the layer, so only the mean of many is a prediction. A state's shares are as the DFT code divides it among the atoms, and another division would give other shares.", "zero_of_the_shifts": "The blank only adds HfO₂ to HfO₂, which should shift nothing, yet its vacuum step lies 0.21 ± 0.05 V from that of the stack with no layer, for an unknown cause. So the zero of these shifts is unsure by about that much, and those from the blank were mostly more negative than the measured ones. This layer's mean shift is negative from the blank and positive from the stack with no layer, so the calculation doesn't show which way it moves a threshold.", "threshold_shift_of_all_cells_V": {"mean": -0.078, "standard_error": 0.097, "cells": 120, "mean_from_the_stack_with_no_layer": 0.145}, "r2SCAN": {"vacuum_step_hafnia_less_silica_eV": -1.423, "slab_gap_eV": 4.14, "highest_filled_state_shares": {"O": 0.96, "Si": 0.0, "Hf": 0.02, "Be": 0.01, "C": 0.02}, "lowest_empty_state_shares": {"O": 0.38, "Si": 0.0, "Hf": 0.62, "Be": 0.0, "C": 0.0}, "threshold_shift_V": -0.279, "largest_force_left_eV_per_angstrom": 0.092, "dopants": {"Be": {"effective_coordination_number": 3.39, "oxygen_bond_angstrom": 1.598, "share_of_its_oxygens_on_Si": 0.0, "share_of_its_oxygens_on_Hf": 0.5}, "C": {"effective_coordination_number": 2.95, "oxygen_bond_angstrom": 1.282, "share_of_its_oxygens_on_Si": 0.17, "share_of_its_oxygens_on_Hf": 0.33}}, "Si_O_Si_bridges": 44, "oxygens_on_one_Si": 7, "O_O_bonds": 0}, "structure_from_the_learned_potentials": {"cell_angstrom": [10.5, 10.5, 28.0], "elements": "O Si Si O O Si Si O O Si O O Si O O O O O Si O O O O O O O O O Si O O Si O O O Si Si O O O Si O O O Si O O Si O O Si Si Si O Si O O O O Si O O Si Si Si O Si Si O O O O O O Hf O Hf Hf O O O O Hf Hf O Hf O O O O O O Hf Hf O O Hf Hf O O Hf O O Hf Hf O O O O Hf Hf O O Hf O O Hf O O O O O Hf O O Hf O Hf O Hf O O O O Hf O O O Hf O O O O Hf O Be Be O C C O O O O", "tags": "0111010000010110100011110101010100000000111101111010001110010101110110011122112221212211122212112211221222211112112111221212121112222212112211211111111111", "positions_angstrom": [[0.079, 10.281, 7.782], [9.881, 4.189, 12.622], [7.384, 5.535, 11.02], [0.995, 3.4, 9.892], [1.404, 2.57, 7.578], [6.784, 3.073, 9.22], [5.028, 10.358, 7.146], [2.867, 2.865, 5.468], [10.083, 4.404, 7.802], [9.795, 4.608, 6.19], [2.537, 8.238, 8.551], [0.73, 5.088, 12.386], [1.362, 2.436, 5.957], [8.979, 8.554, 11.841], [4.212, 0.145, 10.883], [9.0, 10.304, 5.623], [7.774, 6.933, 10.291], [5.268, 10.115, 8.726], [1.043, 3.939, 8.378], [8.203, 4.44, 5.839], [8.647, 9.207, 9.325], [5.882, 5.849, 11.632], [10.075, 2.764, 11.878], [0.632, 8.957, 10.313], [4.459, 1.349, 6.843], [3.018, 9.934, 12.936], [0.972, 0.906, 5.566], [4.575, 7.967, 10.439], [0.024, 10.211, 6.145], [7.486, 1.73, 18.234], [4.045, 9.175, 6.614], [3.217, 0.714, 11.995], [6.815, 3.069, 7.622], [0.403, 8.743, 5.624], [2.076, 5.134, 7.983], [9.358, 0.05, 8.834], [3.682, 5.298, 8.205], [0.218, 3.483, 5.43], [10.279, 6.094, 5.741], [7.656, 1.917, 5.504], [4.483, 6.424, 10.974], [0.988, 7.667, 12.555], [4.307, 2.027, 16.813], [1.86, 1.352, 11.33], [0.621, 7.326, 6.364], [4.142, 5.408, 9.742], [8.535, 4.98, 12.047], [5.145, 9.519, 10.234], [6.613, 9.347, 10.918], [2.228, 7.192, 6.153], [0.058, 8.87, 11.868], [4.264, 2.882, 6.314], [7.805, 0.562, 6.368], [8.265, 0.832, 7.913], [0.513, 2.079, 10.755], [6.339, 1.941, 10.12], [7.269, 4.492, 9.769], [6.435, 10.212, 6.364], [4.238, 3.925, 7.572], [1.583, 6.321, 11.808], [4.31, 6.599, 7.452], [1.264, 6.504, 10.215], [3.308, 7.849, 7.162], [10.442, 3.699, 15.668], [1.126, 7.809, 9.239], [10.01, 1.051, 9.957], [7.058, 3.302, 6.052], [7.949, 8.509, 10.602], [3.202, 6.266, 11.992], [5.545, 3.432, 5.435], [0.199, 7.421, 7.948], [5.758, 5.987, 15.762], [9.488, 3.792, 18.994], [2.267, 7.809, 15.282], [4.167, 3.813, 21.044], [0.285, 3.815, 22.519], [5.641, 8.909, 18.463], [5.457, 5.551, 17.85], [5.583, 5.568, 20.561], [3.053, 5.562, 20.756], [2.727, 0.311, 22.567], [9.478, 7.297, 18.93], [6.831, 2.062, 22.145], [10.452, 5.518, 18.387], [8.304, 5.563, 20.757], [6.832, 9.061, 22.145], [9.937, 2.301, 16.527], [1.275, 7.014, 17.983], [2.131, 0.294, 15.462], [7.976, 7.311, 22.568], [5.536, 3.816, 22.516], [5.58, 2.065, 20.559], [2.898, 3.583, 17.139], [1.582, 9.06, 22.146], [7.32, 9.699, 17.724], [2.082, 1.715, 17.966], [1.582, 5.561, 22.147], [4.168, 7.313, 21.046], [4.444, 9.065, 16.828], [3.606, 5.532, 16.998], [1.582, 2.062, 22.145], [0.286, 0.315, 22.518], [5.176, 2.977, 14.376], [9.419, 3.812, 21.045], [9.418, 7.314, 21.045], [0.285, 7.317, 22.521], [0.331, 2.066, 20.561], [9.723, 9.017, 16.62], [9.906, 0.36, 18.676], [7.906, 8.287, 16.309], [2.959, 7.519, 17.068], [3.054, 9.062, 20.757], [1.567, 3.59, 15.673], [0.264, 2.269, 18.495], [7.977, 0.311, 22.567], [2.087, 9.341, 17.945], [5.616, 2.233, 18.394], [4.386, 3.842, 18.896], [2.726, 7.309, 22.569], [3.053, 2.064, 20.756], [6.743, 7.231, 17.76], [8.304, 9.063, 20.756], [1.708, 9.385, 14.226], [2.728, 3.812, 22.57], [1.448, 4.088, 18.41], [9.417, 0.313, 21.043], [4.663, 0.316, 18.835], [3.229, 0.292, 17.071], [7.719, 6.727, 15.016], [4.167, 0.313, 21.044], [5.535, 0.317, 22.517], [0.333, 5.567, 20.562], [8.304, 2.064, 20.755], [5.535, 7.316, 22.52], [8.388, 0.796, 16.836], [0.332, 9.066, 20.561], [7.557, 9.918, 15.221], [3.882, 1.983, 12.875], [6.832, 5.561, 22.146], [5.582, 9.066, 20.562], [4.349, 7.3, 18.842], [6.196, 3.823, 17.124], [7.978, 3.811, 22.569], [0.206, 8.867, 18.379], [7.22, 4.569, 14.86], [6.48, 3.284, 15.513], [6.771, 0.648, 14.717], [9.986, 4.996, 16.53], [6.889, 5.729, 15.204], [4.904, 1.946, 13.728], [7.263, 1.863, 15.53], [0.244, 10.007, 12.968], [9.815, 3.796, 14.185], [5.53, 0.823, 13.82]]}, "structure_after_r2SCAN": {"cell_angstrom": [10.5, 10.5, 28.0], "elements": "O Si Si O O Si Si O O Si O O Si O O O O O Si O O O O O O O O O Si O O Si O O O Si Si O O O Si O O O Si O O Si O O Si Si Si O Si O O O O Si O O Si Si Si O Si Si O O O O O O Hf O Hf Hf O O O O Hf Hf O Hf O O O O O O Hf Hf O O Hf Hf O O Hf O O Hf Hf O O O O Hf Hf O O Hf O O Hf O O O O O Hf O O Hf O Hf O Hf O O O O Hf O O O Hf O O O O Hf O Be Be O C C O O O O", "tags": "0111010000010110100011110101010100000000111101111010001110010101110110011122112221212211122212112211221222211112112111221212121112222212112211211111111111", "positions_angstrom": [[0.079, 10.281, 7.782], [9.735, 4.311, 12.551], [7.238, 5.614, 10.933], [0.927, 3.45, 9.895], [1.404, 2.57, 7.578], [6.701, 3.095, 9.211], [5.028, 10.358, 7.146], [2.867, 2.865, 5.468], [10.083, 4.404, 7.802], [9.795, 4.608, 6.19], [2.537, 8.238, 8.551], [0.6, 5.197, 12.388], [1.362, 2.436, 5.957], [8.932, 8.457, 11.765], [4.127, 0.189, 10.869], [9.0, 10.304, 5.623], [7.585, 6.997, 10.167], [5.268, 10.115, 8.726], [1.043, 3.939, 8.378], [8.203, 4.44, 5.839], [8.599, 9.232, 9.311], [5.786, 5.918, 11.64], [10.002, 2.85, 11.891], [0.577, 9.008, 10.236], [4.459, 1.349, 6.843], [2.968, 10.278, 13.059], [0.972, 0.906, 5.566], [4.493, 8.028, 10.468], [0.024, 10.211, 6.145], [6.955, 2.137, 18.206], [4.045, 9.175, 6.614], [3.156, 0.897, 11.926], [6.815, 3.069, 7.622], [0.403, 8.743, 5.624], [2.076, 5.134, 7.983], [9.358, 0.05, 8.834], [3.682, 5.298, 8.205], [0.218, 3.483, 5.43], [10.279, 6.094, 5.741], [7.656, 1.917, 5.504], [4.388, 6.479, 10.985], [0.953, 7.788, 12.506], [3.798, 2.487, 16.745], [1.766, 1.397, 11.248], [0.621, 7.326, 6.364], [4.075, 5.451, 9.753], [8.439, 5.073, 11.882], [5.091, 9.566, 10.247], [6.557, 9.397, 10.939], [2.228, 7.192, 6.153], [-0.021, 8.902, 11.773], [4.264, 2.882, 6.314], [7.805, 0.562, 6.368], [8.265, 0.832, 7.913], [0.414, 2.141, 10.75], [6.318, 1.957, 10.13], [7.06, 4.563, 9.705], [6.435, 10.212, 6.364], [4.238, 3.925, 7.572], [1.504, 6.397, 11.817], [4.31, 6.599, 7.452], [1.221, 6.546, 10.216], [3.308, 7.849, 7.162], [9.986, 4.093, 15.624], [1.115, 7.832, 9.223], [9.938, 1.096, 9.953], [7.058, 3.302, 6.052], [7.861, 8.533, 10.56], [3.118, 6.312, 12.008], [5.545, 3.432, 5.435], [0.199, 7.421, 7.948], [5.305, 6.407, 15.678], [8.954, 4.268, 18.933], [1.806, 8.203, 15.269], [3.616, 4.289, 20.991], [-0.266, 4.292, 22.465], [5.107, 9.373, 18.41], [4.965, 5.996, 17.76], [5.031, 6.044, 20.508], [2.501, 6.039, 20.703], [2.175, 0.788, 22.513], [8.931, 7.76, 18.857], [6.279, 2.538, 22.091], [9.915, 5.978, 18.315], [7.753, 6.04, 20.703], [6.28, 9.538, 22.091], [9.471, 2.738, 16.514], [0.747, 7.481, 17.962], [1.64, 0.71, 15.394], [7.425, 7.788, 22.515], [4.984, 4.292, 22.463], [5.028, 2.542, 20.506], [2.404, 4.047, 17.115], [1.03, 9.537, 22.092], [6.791, 10.128, 17.672], [1.582, 2.19, 17.935], [1.03, 6.038, 22.093], [3.617, 7.79, 20.992], [3.918, 9.536, 16.781], [3.112, 5.995, 16.937], [1.03, 2.538, 22.091], [-0.266, 0.792, 22.464], [4.824, 3.366, 14.249], [8.867, 4.289, 20.991], [8.866, 7.791, 20.991], [-0.267, 7.794, 22.467], [-0.221, 2.543, 20.507], [9.218, 9.513, 16.62], [9.376, 0.837, 18.641], [7.427, 8.731, 16.286], [2.445, 7.972, 17.075], [2.502, 9.538, 20.703], [1.111, 4.015, 15.636], [-0.235, 2.749, 18.465], [7.425, 0.788, 22.514], [1.571, 9.812, 17.916], [5.104, 2.685, 18.34], [3.882, 4.311, 18.835], [2.175, 7.786, 22.516], [2.502, 2.541, 20.702], [6.204, 7.681, 17.708], [7.752, 9.54, 20.703], [1.473, 9.761, 14.147], [2.176, 4.288, 22.516], [0.925, 4.56, 18.365], [8.866, 0.79, 20.99], [4.132, 0.784, 18.783], [2.707, 0.761, 17.024], [7.268, 7.17, 14.973], [3.615, 0.79, 20.99], [4.983, 0.793, 22.464], [-0.219, 6.044, 20.508], [7.752, 2.54, 20.701], [4.983, 7.792, 22.466], [7.922, 1.212, 16.84], [-0.22, 9.542, 20.507], [7.148, 10.35, 15.18], [3.716, 2.327, 12.619], [6.28, 6.038, 22.092], [5.03, 9.542, 20.508], [3.822, 7.768, 18.792], [5.716, 4.263, 17.064], [7.426, 4.288, 22.515], [-0.301, 9.33, 18.355], [6.811, 5.004, 14.817], [6.065, 3.708, 15.451], [6.486, 1.113, 14.628], [9.516, 5.417, 16.442], [6.452, 6.161, 15.144], [4.685, 2.353, 13.533], [6.866, 2.309, 15.511], [0.083, 10.148, 12.76], [9.439, 4.053, 14.111], [5.387, 1.28, 13.588]]}, "run_times": ["melt and quench of 2 cells with the learned potential PET-MAD, 64 runs (154 atoms): 2,190 to 4,213 s each on 4 vCPUs (AMD EPYC, Intel Xeon).", "r²SCAN relaxation, 121 runs (154 atoms): 111 to 4,008 s each on 16 vCPUs (AMD EPYC, Intel Xeon).", "HSE06 single point, 4 runs (154 atoms): 328 to 388 s each on 16 vCPUs (AMD EPYC)."]}